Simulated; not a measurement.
{"formula": "Y2Ge2O7", "space_group": "P4_32_12", "property": "spin–orbit splittings at the band edges", "method": {"name": "r²SCAN with spin–orbit coupling", "program": "dft", "known_error": "In our tests on 11 semiconductors with no atom heavier than tellurium, r²SCAN's split-off energies were typically 5% under the measured ones (in Carrier and Wei, arXiv:cond-mat/0403409), while its gaps are usually too narrow, and its spin splittings have had only one test against measurement (Sakano et al., arXiv:1205.3005)."}, "notes": ["The bands, and so the gap, were made self-consistent with spin–orbit coupling, with no atom moved.", "The remaining notes are on the crystal's structure and ground state.", "A real form can lie above another if it is made at high pressure or temperature. DFT can also misrank two forms, as r²SCAN puts rutile above anatase, and hcp Co above bcc.", "The gap in r²SCAN is typically 20 to 30% too narrow, by our tests."], "structure": {"cell": {"a": 6.814, "c": 12.412}, "sites": [["Y", "8b", 0.1244, 0.3528, 0.385], ["Ge", "8b", 0.0994, 0.1525, 0.8696], ["O", "4a", 0.1959, 0.1959, 0], ["O", "8b", 0.0313, 0.0771, 0.6264], ["O", "8b", 0.0626, 0.6619, 0.3214], ["O", "8b", 0.1431, 0.3152, 0.205]], "relaxed_in": "r²SCAN", "starting_structure": "a measured one from the Crystallography Open Database"}, "values": {"r²SCAN_gap_without_the_coupling_eV": 4.7, "r²SCAN_gap_with_the_coupling_eV": 4.69, "valence_top_at": "Γ", "conduction_bottom_at": "Γ", "valence_spin_splitting_meV": 1, "valence_spin_splitting_coefficient_α_eV_Å": "under 0.05", "conduction_spin_splitting_meV": 0, "conduction_spin_splitting_coefficient_α_eV_Å": "under 0.05"}, "ground_state": {"method": "r²SCAN", "program": "dft", "energy_above_hull_meV_per_atom": 8, "magnetic_order": "none"}, "notes_on_the_results": {"notes": ["Without the coupling, neither edge is a threefold level that lies clear of the other bands, so no split-off energy is given.", "Spins at the valence edge: the band's two branches lie within 1 meV of each other. Near Γ they have no splitting that is linear in k, or one with a coefficient under 0.05 eV Å.", "Spins at the conduction edge: the band's two branches lie within 1 meV of each other. Near Γ they have no splitting that is linear in k, or one with a coefficient under 0.05 eV Å.", "The remaining notes are on the crystal's structure and ground state.", "The crystal lies 8 meV per atom above another structure of this formula, one from the Materials Project in space group Fd-3m."]}, "run_times": {"this_property": ["r²SCAN+SOC single point with band energies (44 atoms, 16 k-points, with a search for the band edges): 28 min on 16 vCPUs (AMD EPYC)."]}}